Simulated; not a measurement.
{"material": "A free film of monoclinic (P2₁/c) ZrO2 with (001) faces, 6 layers of cations thick, at its crystal's own lattice, bare", "series": ["A free film of a compound in the phase monoclinic (P2₁/c) with (001) faces, 6 layers of cations thick, at its crystal's own lattice, bare. What changes is the compound.", "A free film of ZrO2, about 1.5 nm thick, at its crystal's own lattice, bare. What changes is the phase and its face.", "A free film of monoclinic (P2₁/c) ZrO2 with (001) faces, at its crystal's own lattice, bare. What changes is the thickness.", "A free film of monoclinic (P2₁/c) ZrO2 with (001) faces, 6 layers of cations thick, bare. What changes is the strain.", "A free film of monoclinic (P2₁/c) ZrO2 with (001) faces, 6 layers of cations thick, at its crystal's own lattice, with both faces ended alike. What changes is the ending.", "A free film of monoclinic (P2₁/c) ZrO2 with (001) faces, 6 layers of cations thick, at its crystal's own lattice, bare. What changes is the cell, in which a larger one allows more reconstructions.", "A free film of ZrO2 with faces that come from the fluorite cube's {100}, 6 layers of cations thick, at its crystal's own lattice, bare. What changes is the phase and its face."], "method": "Plane-wave PAW DFT in VASP 6.6.1, with static nuclei and a 600 eV cutoff, on a neutral periodic film of Zr12O24 with 14 Å of vacuum and a dipole correction. It was cut from the crystal's r²SCAN+rVV10 structure (indexed on a cell of 5.130, 5.234 and 5.291 Å at 90.0°, 99.1° and 90.0°), with a face of 5.130 × 5.234 Å at 90.0°. Energies are on a 2×2 k-mesh that is shifted off Γ. Levels are on a 2×2 one with Γ, which can miss a band's edge, and so are HSE06's energies, as differences from r²SCAN+rVV10's. One-shot HSE06 is HSE06's energy and levels on r²SCAN+rVV10's orbitals, without self-consistency. There is no vibrational energy, substrate or electrode. The learned potential PET-MAD, with an electrostatic term of ours, relaxed 162 arrangements of a face on 1 cut between the layers of cations, with the inside held, and then 10 whole films. It also relaxed 5 starts made from the forms that like films take at another thickness or strain, in a smaller cell or in a like compound. With steps from PET-MAD, r²SCAN+rVV10 relaxed 1 structure. No larger cell was searched, and no other phase unless this film or a like one fell into it. Every atom was free, with no symmetry. The other functionals' values are single points on that structure and on its crystal's. By our own marks, a film keeps its phase if at most a twentieth of its middle layers' bonds break, as few are new, and as vectors they lie within 0.42 Å of the crystal's on average. A bond that moves by over 1.2 Å counts as broken.", "known_errors": ["r²SCAN+rVV10's bare surface energies, as means over Wulff shapes, against 17 measured on oxides, nearly all by calorimetry on powders: 28% off on average (our mark is 25%), and 7 are too large in size; the changes between them are 79% off (mark 50%), and 37 of 49 go the right way. This missed our marks. The measurements disagree too: monoclinic ZrO2 has 3.45 J/m² by its heat of solution (Radha et al., 2009), and 1.93 by that of adsorbing water (Drazin and Castro, 2015).", "r²SCAN+rVV10's shifts of the outer atoms, against 18 from diffraction on TiO2, Al2O3, MgO and ZnO: 64% off on average (our mark is 40%), and 12 are too large in size; 16 of 18 have the right sign. This missed our marks.", "The crystals' ionisation energies in HSE06, one-shot or self-consistent, against 9 from photoemission on oxides and GaN: 7% off on average (our mark is 10%), and 3 are too large in size; the changes between them are 71% off (mark 50%), and 24 of 27 go the right way. This missed our marks.", "A search with twice the effort, from another seed, found a lower form, by over 0.02 J/m², in 0 of 40 bare films that keep their phase. The largest gain was 0.00 J/m², or 0% of their mean surface energy.", "The records give the forms so found, but a film with no such start may have missed as much.", "In PBEsol, Quantum ESPRESSO's energies for each area differ from VASP's by 1.1% on average, in 82 of our bare films.", "On average over the 319 of our bare ZrO2 films that had both, one-shot HSE06 differs from self-consistent HSE06 by 0.2% in the energy for each area, +0.05 eV (+0.6%) in the ionisation energy and +0.12 eV (+2.4%) in the gap."], "thickness_at_the_crystal's_density_nm": 1.57, "r²SCAN+rVV10_phase": "Of the 42 bonds that its middle has as cut, it has broken 0, and it has made 0 new. As vectors they lie 0.15 Å from the crystal's. The coordination there is 6.5. So it keeps its phase.", "energies": {"about": "The film's energy over that of its crystal, for the area of its two faces, so it's their mean.", "surface_energy_J_per_m2": {"r²SCAN+rVV10": 1.825, "r²SCAN": 1.58, "PBEsol": 1.547, "LDA": 1.839, "one-shot HSE06": 1.476, "HSE06": 1.476, "spread_as_percent_of_the_main_value": 20}, "the_compound's_usual_phase": "monoclinic (P2₁/c)", "the_film's_energy_over_that_phase's_crystal_meV_per_cation": {"r²SCAN+rVV10": 509.8, "r²SCAN": 441.2, "PBEsol": 432.0, "LDA": 513.7, "one-shot HSE06": 412.2, "HSE06": 412.2}}, "r²SCAN+rVV10_stress": {"about": "The film's stress beyond its crystal's, as the mean of its two faces. It's positive where a face would shrink, and x is along the cell's first axis.", "surface_stress_N_per_m": {"xx": 2.81, "yy": 4.39, "xy": 5.26}}, "levels_eV": {"the_top's_vacuum_over_the_bottom's": {"r²SCAN+rVV10": 0.0, "r²SCAN": 0.0, "PBEsol": 0.0, "LDA": 0.0, "HSE06": 0.0}, "about_the_edges": "Against the vacuum beside each face. The film's own edges are its last filled and first empty levels, wherever in the film they lie. The crystal's edges are those of the bulk, placed by the mean potential at the middle layers' cations, so they leave out surface states and confinement.", "the_film's_own_edges": {"r²SCAN+rVV10": {"top": {"ionisation_energy": 7.32, "electron_affinity": 3.37}, "bottom": {"ionisation_energy": 7.32, "electron_affinity": 3.37}, "gap": 3.96}, "one-shot HSE06": {"top": {"ionisation_energy": 8.08, "electron_affinity": 2.93}, "bottom": {"ionisation_energy": 8.08, "electron_affinity": 2.93}, "gap": 5.15}, "HSE06": {"top": {"ionisation_energy": 8.03, "electron_affinity": 3.0}, "bottom": {"ionisation_energy": 8.03, "electron_affinity": 3.0}, "gap": 5.03}}, "the_crystal's_edges": {"r²SCAN+rVV10": {"top": {"ionisation_energy": 7.61, "electron_affinity": 3.47}, "bottom": {"ionisation_energy": 7.62, "electron_affinity": 3.47}, "gap": 4.14}, "one-shot HSE06": {"top": {"ionisation_energy": 8.35, "electron_affinity": 3.03}, "bottom": {"ionisation_energy": 8.35, "electron_affinity": 3.03}, "gap": 5.31}, "HSE06": {"top": {"ionisation_energy": 8.33, "electron_affinity": 3.1}, "bottom": {"ionisation_energy": 8.33, "electron_affinity": 3.1}, "gap": 5.22}}}, "r²SCAN+rVV10_structure": {"about": "Coordinations are Hoppe's effective ones, with their weighted bond lengths. An anion's charge is Bader's, with its hydrogens'. A face's anions are those down to 1.2 Å under its outer layer of cations.", "space_group_within_0.05_A": "P-1", "its_cut_leaves_two_like_faces": true, "the_crystal": {"coordination": 6.7, "bond_A": 2.143, "bader_charge_e": 2.67, "anions": ["4 O on 3 cations at 2.10 Å, -1.31 e", "4 O on 4 cations at 2.21 Å, -1.36 e"]}, "layers_of_cations_from_the_top": {"coordination": [4.8, 6.2, 6.5, 6.5, 6.2, 4.8], "bond_A": [2.067, 2.129, 2.137, 2.137, 2.129, 2.067], "bader_charge_e": [2.6, 2.67, 2.67, 2.67, 2.67, 2.6]}, "spacings_between_them_A": [2.658, 2.651, 2.646, 2.651, 2.658], "their_changes_from_the_crystal's_percent": [1.8, 1.5, 1.3, 1.5, 1.8], "each_face's_anions_and_any_foreign_ones_inside": {"top": ["2 O on 2 cations at 2.04 Å, -1.28 e", "1 O on 3 cations at 2.07 Å, -1.29 e", "1 O on 4 cations at 2.26 Å, -1.37 e"], "bottom": ["2 O on 2 cations at 2.04 Å, -1.28 e", "1 O on 3 cations at 2.07 Å, -1.29 e", "1 O on 4 cations at 2.26 Å, -1.37 e"]}, "cell_A": [[5.13, 0.0, 0.0], [0.0, 5.234, 0.0], [0.0, 0.0, 29.3]], "fractional_positions": {"O": "0.3940 0.7115 0.7611; 0.9379 0.2003 0.7505; 0.8788 0.7069 0.7040; 0.4746 0.2516 0.6914; 0.4116 0.7649 0.6727; 0.0172 0.3147 0.6569; 0.9387 0.8121 0.6147; 0.5600 0.2527 0.5971; 0.4780 0.7419 0.5842; 0.1003 0.1850 0.5654; 0.0173 0.6842 0.5250; 0.6425 0.2446 0.5058; 0.5574 0.7551 0.4942; 0.1825 0.3155 0.4750; 0.0994 0.8148 0.4346; 0.7217 0.2579 0.4158; 0.6397 0.7471 0.4029; 0.2610 0.1877 0.3853; 0.1825 0.6853 0.3431; 0.7880 0.2350 0.3273; 0.7251 0.7483 0.3086; 0.3208 0.2930 0.2960; 0.2619 0.7996 0.2494; 0.8057 0.2886 0.2389", "Zr": "0.6344 0.9550 0.7301; 0.1678 0.4663 0.7226; 0.6982 0.5432 0.6416; 0.2532 0.0447 0.6297; 0.7781 0.9558 0.5517; 0.3391 0.4569 0.5386; 0.8608 0.5428 0.4614; 0.4218 0.0438 0.4483; 0.9465 0.9552 0.3703; 0.5015 0.4567 0.3584; 0.0320 0.5338 0.2774; 0.5654 0.0449 0.2699"}}, "run_times": ["a crystal's r²SCAN+rVV10 relaxation in VASP, with steps from PET-MAD, 10 runs (12 to 24 atoms): 274 to 1,537 s each on 16 vCPUs (AMD EPYC, Intel Xeon).", "a search of the faces with the learned potential PET-MAD, 2 runs (36 atoms): 185 to 200 s each on 16 vCPUs (AMD EPYC).", "a film's r²SCAN+rVV10 relaxation in VASP, with steps from PET-MAD (36 atoms): 556 s on 16 vCPUs (AMD EPYC).", "relaxations with the learned potential PET-MAD (36 atoms): 32 s on 8 vCPUs (Intel Xeon).", "a film's single points in VASP, in r²SCAN+rVV10, r²SCAN, PBEsol and the LDA, with Bader's charges by critic2 (36 atoms): 471 s on 16 vCPUs (AMD EPYC).", "a film's one-shot HSE06 single point in VASP, after one in r²SCAN+rVV10 (36 atoms): 351 s on 16 vCPUs (AMD EPYC).", "a film's HSE06 single point in VASP, after one in r²SCAN+rVV10 (36 atoms): 2,932 s on 32 vCPUs (AMD EPYC).", "a crystal's single points in VASP, in r²SCAN+rVV10, r²SCAN, PBEsol and the LDA, with Bader's charges by critic2 (12 atoms): 157 s on 8 vCPUs (Intel Xeon).", "a crystal's one-shot HSE06 single point in VASP, after one in r²SCAN+rVV10, 2 runs (12 atoms): 108 to 197 s each on 8 vCPUs (AMD EPYC, Intel Xeon).", "a crystal's HSE06 single point in VASP, after one in r²SCAN+rVV10 (12 atoms): 645 s on 16 vCPUs (Intel Xeon).", "a crystal's single points in VASP, in r²SCAN+rVV10, r²SCAN, PBEsol and the LDA, with Bader's charges by critic2 (12 atoms): 179 s on 16 vCPUs (AMD EPYC).", "a crystal's HSE06 single point in VASP, after one in r²SCAN+rVV10 (12 atoms): 1,148 s on 32 vCPUs (AMD EPYC).", "a crystal's r²SCAN+rVV10 relaxation in VASP, with steps from PET-MAD, 2 runs (12 atoms): 330 to 446 s each on 8 vCPUs (Intel Xeon)."]}